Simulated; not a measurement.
{"formula": "Sm7VO4Se8", "space_group": "Pbam", "property": "band gap and magnetic moments under pressure", "method": {"name": "r²SCAN, from cells of slightly less and more volume with the shape and atoms relaxed, at 0 K", "program": "our DFT code", "known_error": "In our tests of r²SCAN on nine mostly stiff crystals without moments, the gap's dE/d ln V was on average 1.0 eV from the measured one and its dE/dP 7 meV per GPa, though a soft crystal's error per GPa can be many times that, and those tests say nothing of a magnet's slopes; none of those tests used our PAW files with 4f in the core."}, "notes": ["With 4f held in the core, the band edges are those of the other electrons, and the real crystal may have a 4f level between them.", "The remaining notes are on the crystal's structure and ground state.", "Sm is calculated as trivalent, with its 4f electrons held in the core, so their moment and levels are left out. Its PAW file is pslibrary's, regenerated with an added f projector that was set by agreement with VASP.", "Sm's empty 4f level may really lie below the conduction band, and narrow the gap.", "r²SCAN can choose the wrong magnetic order, or give one to a crystal that really has none."], "caution": "Some of these results are doubtful; see the notes after them.", "structure": {"cell": {"a": 14.25, "b": 15.582, "c": 3.973}, "sites": [["Sm", "2a", 0, 0, 0], ["Sm", "4g", 0.2099, 0.3816, 0], ["Sm", "4h", 0.0075, 0.3117, 0.5], ["Sm", "4h", 0.219, 0.1647, 0.5], ["V", "2c", 0, 0.5, 0], ["O", "4g", 0.0454, 0.3823, 0], ["O", "4h", 0.1725, 0.3122, 0.5], ["Se", "4g", 0.0689, 0.1725, 0], ["Se", "4g", 0.1565, 0.7354, 0], ["Se", "4h", 0.1189, 0.5321, 0.5], ["Se", "4h", 0.1454, 0.9717, 0.5]], "relaxed_in": "r²SCAN", "starting_structure": "a measured one from the Crystallography Open Database"}, "values": {"gap_slope_with_pressure_meV_per_GPa": -7.6, "gap_slope_with_log_volume_eV": 0.58, "least_direct_gap_slope_with_log_volume_eV": 0.57, "log_moment_slope_with_log_volume": 0.19, "hydrostatic_bulk_modulus_GPa": 77.1}, "ground_state": {"method": "r²SCAN", "program": "our DFT code", "energy_above_hull_meV_per_atom": 0, "band_gap_eV": 0.66, "magnetic_order_without_4f_moments": "ferromagnetic", "kind_of_order_is_decided_in_this_method": false}, "notes_on_the_results": {"notes": ["With 2% less and more volume (steps of 0.02 in ln V), and the shape and atoms relaxed, in the same magnetic order, the pressure changes by +1.62 and −1.46 GPa, which is a bulk modulus of 77.1 GPa. Each 1% of volume changes a by 0.30%, b by 0.38% and c by 0.32%.", "The r²SCAN gap changes by −12 meV when squeezed and by +11 meV when stretched, so dE/d ln V is 0.58 eV and dE/dP is −7.6 meV per GPa.", "The gap stays direct, so the least direct gap has nearly the same slope.", "The integral of the spin density's size, which is 0.11 μB per atom, changes by −0.37% when squeezed and by +0.38% when stretched, so d ln m/d ln V is 0.19. The net moment doesn't change.", "Its elastic constants didn't settle whether the structure is mechanically stable, and these results are for it with its symmetry kept.", "A slope of under 1 eV in the volume is within the method's error, so even its sign is unsure.", "The remaining notes are on the crystal's structure and ground state.", "The magnetic order is undecided, since the lowest states are too close to rank with confidence.", "Without a U, the gap in r²SCAN of a compound with moments on an open d shell can be several times too narrow."]}, "run_times": {"this_property": ["Our DFT code, r²SCAN relaxation in a fixed cell, 6 runs (40 atoms, 60 k-points, spin-polarised): from 2.9 min (3 steps) to 5.6 min (5 steps) on 16 vCPUs (Intel Xeon), summing to 28 min.", "Our DFT code, r²SCAN single point with band energies, 3 runs (40 atoms, 60 k-points, bands at 23 k-points, spin-polarised): 76 s to 2.0 min each on 16 vCPUs (Intel Xeon), summing to 5.3 min.", "Together these used 8.9 vCPU-hours."]}}